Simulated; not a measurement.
{"formula": "K2Sn2S5", "space_group": "C2/c", "property": "band gap", "method": {"name": "HSE06, without phonons or spin–orbit coupling, but for the values that name the coupling", "program": "dft", "known_error": "In our tests on 150 semiconductors to which it gave 1 to 4 eV, HSE06 missed the measured gap by 0.3 eV on average, and was up to about 1 eV too narrow in ionic ones."}, "notes": ["The change that spin–orbit coupling makes to the gap is from HSE06 made self-consistent with it.", "Coordinates of k are in the reciprocal axes of the conventional cell."], "structure": {"cell": {"a": 11.04, "b": 7.705, "c": 11.628, "beta": 108.19}, "sites": [["K", "8f", 0.2219, 0.1653, 0.3177], ["Sn", "8f", 0.0934, 0.3419, 0.9416], ["S", "4e", 0, 0.8236, 0.25], ["S", "8f", 0.02, 0.3677, 0.1191], ["S", "8f", 0.1965, 0.0476, 0.0396]], "relaxed_in": "r²SCAN+rVV10", "starting_structure": "a calculated one from the Materials Project"}, "values": {"band_gap_eV": 2.4, "gap_type": "indirect", "valence_top_at": "zone-boundary point k = (1, 0, 0)", "conduction_bottom_at": "Γ", "least_direct_gap_eV": 2.62, "least_direct_gap_at": "Γ", "band_gap_with_spin_orbit_eV": 2.4, "least_direct_gap_with_spin_orbit_eV": 2.62}, "measured": ["Measured: band gap 2.36 eV (monoclinic)."], "ground_state": {"method": "r²SCAN+rVV10", "program": "dft", "energy_above_hull_meV_per_atom": 0, "band_gap_eV": 1.88, "band_gap_with_spin_orbit_eV": 1.89, "magnetic_order": "none"}, "run_times": {"this_property": ["HSE06 single point with band energies, 2 runs (18 atoms): 19 s (9 k-points, bands at 1 k-point) and 29 s (24 k-points, bands at 3 k-points) on 16 vCPUs (AMD EPYC).", "HSE06+SOC single point with band energies (18 atoms, 9 k-points, bands at 1 k-point): 80 s on 32 vCPUs (AMD EPYC).", "Together these used 55 vCPU-minutes."]}}